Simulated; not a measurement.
{"formula": "PuBrF", "space_group": "P4/nmm", "property": "plasma frequency and Fermi velocity", "method": {"name": "r²SCAN+U (U = 1 eV on Pu)", "program": "The DFT code and BoltzTraP2 26.3.1", "known_error": "In our tests on 28 metals, its plasma frequencies missed the measured ones by 13% in the median and were mostly too high, most of all in the magnets Fe and FeSn, at 1.7 and 2.6 times the measured."}, "notes": ["BoltzTraP2 interpolated the bands from 540 irreducible k-points. The sums over the Fermi surface are at 300 K, without spin–orbit coupling. The plasma frequency is Drude's, unscreened. All electrons are taken to have one mean free path λ, which isn't calculated. Correlations that make electrons heavier are left out.", "In reality an actinide's 5f bands are much changed by spin–orbit coupling and by correlation, which are left out, so these figures are only a rough guide wherever those bands reach the Fermi level.", "These figures depend on the U, and this method can leave a real Mott insulator metallic.", "These are the figures of the magnetic order that is given, and can change much with that order.", "The remaining notes are on the crystal's structure and ground state.", "The ground state's moments on plutonium are the spins alone, without the orbital moments that spin–orbit coupling brings. The real moments on plutonium, and their order, may be quite different, and in many such metals they vanish.", "r²SCAN+U can choose the wrong magnetic order, or give one to a crystal that really has none."], "caution": "Some of these results are doubtful; see the notes after them.", "values": {"plasma_frequency_eV": 0.59, "rms_fermi_velocity_1e5_m_per_s": 1.55, "resistivity_times_mean_free_path_1e-16_ohm_m2": 442, "lowest_plasma_frequency_eV": 0.04, "highest_plasma_frequency_eV": 0.72, "resistivity_times_mean_free_path_along_best_axis_1e-16_ohm_m2": 296, "resistivity_times_mean_free_path_along_worst_axis_1e-16_ohm_m2": null}, "structure": {"origin_choice": 2, "cell": {"a": 4.211, "c": 7.331}, "sites": [["Pu", "2c", 0.25, 0.25, 0.199], ["Br", "2c", 0.25, 0.25, 0.6477], ["F", "2a", 0.75, 0.25, 0]], "relaxed_in": "r²SCAN+U (U = 1 eV on Pu)", "starting_structure": "a calculated one from the Alexandria database"}, "ground_state": {"method": "r²SCAN+U", "program": "dft", "energy_above_hull_meV_per_atom": 0, "magnetic_order": "antiferromagnetic", "kind_of_order_is_decided_in_this_method": false}, "notes_on_the_results": {"notes": ["The plasma frequency is 0.72 eV in the ab plane and 0.04 along c, with a root mean square of 0.59. On their own k-mesh, these sums have 0.12 states per eV and atom at the Fermi level.", "The resistivity times λ is 296 × 10⁻¹⁶ Ω m² in the ab plane and 57000 along c, with a harmonic mean of 442. A product of over 999 isn't given as a value, since it is only rough, and the k-mesh's noise can make it far too low.", "A plasma frequency under 0.2 eV may be mostly the k-mesh's noise.", "In this method it has few carriers, whose number rests on a slight overlap of the bands, so these figures are only rough.", "The remaining notes are on the crystal's structure and ground state.", "The lowest calculated mixture of competing phases rests on the fitted energy of Pu, with which that metal's compounds can be off by 1 eV for each of its atoms. Alloys and other metal-rich compounds of Pu are left out in r²SCAN+U, and one of them might lower the mixture.", "The magnetic order is undecided, since the lowest states are too close to rank with confidence.", "The crystal comes out as a metal with its U, which suits insulators: a U favours moments, and an order of charges or orbitals that would open a gap can be missed.", "Spin–orbit coupling takes the ground state's density of states at the Fermi level from 0.15 to 0.00 per eV per atom."]}, "run_times": {"this_property": ["r²SCAN+U single point with band energies, 7 runs (12 atoms, 392 k-points, spin-polarised): from 24 s (bands at 90 k-points) to 2.2 min (bands at 540 k-points) on 16 vCPUs, summing to 8.1 min.", "BoltzTraP2, band interpolation and Boltzmann transport, 4 runs (12 atoms, 16 bands): from 4 s (225 irreducible k-points) to 6 s (44 irreducible k-points) on 4 vCPUs (AMD EPYC), summing to 20 s.", "Together these used 2.2 vCPU-hours."]}}